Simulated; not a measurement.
{"formula": "ScMn6Sn2Ge4", "space_group": "P6/mmm", "property": "magnetic moments under pressure", "method": {"name": "r²SCAN, from cells of slightly less and more volume with the shape and atoms relaxed, at 0 K", "program": "dft", "known_error": "In our tests of r²SCAN on three strongly magnetic metals, the net moment's fall with pressure was within 12% of the measured one in two of them, but three times too small in YFe₂, and in 29 crystals whose d ln m/d ln V was 1 or more, another meta-GGA found no magnetic order in half, and typically differed by a factor of two in the rest."}, "notes": ["r²SCAN can give V, Cr or Mn moments that are too large, or that the real metal lacks, and may then make it far too soft. In one test, on ten metals in which a third or more of the atoms were of those elements and had at least 1 μB, three bulk moduli were 24 to 43% below the measured ones, and the rest within 18%.", "The values leave out spin–orbit coupling.", "The remaining notes are on the crystal's structure and ground state.", "r²SCAN puts grey tin, the reference for Sn, about 0.1 eV per atom too far below white tin, the metal (against the real difference in Mehl et al., arXiv:2010.07168). So a metal's formation energy can be about 0.1 eV too high for each Sn atom, as our fit to measured intermetallics also finds, with a wide scatter. That changes its energy above the hull only where elemental Sn is a competing phase.", "r²SCAN can give a metal moments that are too large, or that the real one lacks, and can choose the wrong order."], "structure": {"cell": {"a": 5.185, "c": 8.585}, "sites": [["Sc", "1a", 0, 0, 0], ["Mn", "6i", 0.5, 0, 0.2353], ["Sn", "2d", "1/3", "2/3", 0.5], ["Ge", "2c", "1/3", "2/3", 0], ["Ge", "2e", 0, 0, 0.3204]], "relaxed_in": "r²SCAN", "starting_structure": "a calculated one from the Open Quantum Materials Database"}, "values": {"log_moment_slope_with_log_volume": 1.3, "hydrostatic_bulk_modulus_GPa": 105}, "ground_state": {"method": "r²SCAN", "program": "dft", "energy_above_hull_meV_per_atom": 63, "magnetic_order": "antiferromagnetic"}, "notes_on_the_results": {"notes": ["With 2% less and more volume (steps of 0.02 in ln V), and the shape and atoms relaxed, in the same magnetic order, the pressure changes by +2.31 and −1.90 GPa, which is a bulk modulus of 105 GPa. Each 1% of volume changes a by 0.30% and c by 0.39%.", "The integral of the spin density's size, which is 1.38 μB per atom, changes by −2.39% when squeezed and by +2.82% when stretched, so d ln m/d ln V is 1.30."]}, "run_times": {"this_property": ["r²SCAN relaxation in a fixed cell, 5 runs (26 atoms, 300 k-points, spin-polarised): from 77 s (3 steps) to 2.8 min (1 step) on 16 vCPUs (Intel Xeon), summing to 9.4 min."]}}